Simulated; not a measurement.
{"formula": "SrHg2", "space_group": "P6/mmm", "property": "Bader charges", "method": {"name": "r²SCAN, with Bader's analysis of the density", "program": "our DFT code", "known_error": "In our tests on over 100 crystals, our DFT code's and VASP's mean charges of an element differed by 0.01 e in the median, and by about 0.3 e at most, in perchlorates, where our DFT code's match a calculation with all the electrons."}, "notes": ["A Bader charge is not an oxidation state: in a salt it's usually smaller, and in an alloy it also counts how the atoms share the space.", "Our own script averages the atoms' charges, and gives any maximum of the density on a bond between two like atoms of a non-metal or metalloid to those atoms.", "Electrons between the atoms, as in an electride, count as an atom's unless the density has a maximum there.", "The values leave out spin–orbit coupling."], "values": {"mean_charges_e": {"Sr": 1.42, "Hg": -0.71}, "mean_basin_volumes_Å3": {"Sr": 20.5, "Hg": 32.7}}, "structure": {"cell": {"a": 5.035, "c": 3.911}, "sites": [["Sr", "1a", 0, 0, 0], ["Hg", "2d", "1/3", "2/3", 0.5]], "relaxed_in": "r²SCAN", "starting_structure": "a calculated one from the Materials Project"}, "ground_state": {"method": "r²SCAN", "program": "our DFT code", "energy_above_hull_meV_per_atom": 0, "magnetic_order": "none"}, "run_times": {"this_property": ["Our DFT code, r²SCAN single point with Bader charges (3 atoms, 2,873 k-points): 12 s on 4 vCPUs (AMD EPYC)."]}}